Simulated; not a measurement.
{"formula": "KSrGeCl5", "space_group": "C2/c", "property": "Bader charges", "method": {"name": "r²SCAN+rVV10, with Bader's analysis of the density", "program": "our DFT code", "known_error": "In our tests on over 100 crystals, our DFT code's and VASP's mean charges of an element differed by 0.01 e in the median, and by about 0.3 e at most, in perchlorates, where our DFT code's match a calculation with all the electrons."}, "notes": ["Sites are numbered by element in the order of the structure's list, and are given only where an element's atoms differ by 0.05 e or more.", "A Bader charge is not an oxidation state: in a salt it's usually smaller, and in an alloy it also counts how the atoms share the space.", "Our own script averages the atoms' charges, and gives any maximum of the density on a bond between two like atoms of a non-metal or metalloid to those atoms.", "The remaining notes are on the crystal's structure and ground state.", "The gap of a halide in r²SCAN+rVV10 is typically 25 to 35% too narrow, by our tests."], "structure": {"cell": {"a": 10.132, "b": 10.988, "c": 9.674, "beta": 113.2}, "sites": [["K", "4e", 0, 0.0839, 0.25], ["Sr", "4c", 0.25, 0.25, 0], ["Ge", "4e", 0, 0.4888, 0.25], ["Cl", "4e", 0, 0.8071, 0.25], ["Cl", "8f", 0.0144, 0.338, 0.0814], ["Cl", "8f", 0.2158, 0.0076, 0.0965]], "relaxed_in": "r²SCAN+rVV10", "starting_structure": "a calculated one from the Alexandria database"}, "values": {"mean_charges_e": {"K": 0.88, "Sr": 1.63, "Ge": 1.16, "Cl": -0.73}, "charges_of_unlike_sites_e": {"Cl1": -0.81, "Cl2": -0.68, "Cl3": -0.75}, "mean_basin_volumes_Å3": {"K": 21.9, "Sr": 19.0, "Ge": 19.3, "Cl": 34.6}}, "ground_state": {"method": "r²SCAN+rVV10", "program": "our DFT code", "energy_above_hull_meV_per_atom": 102, "magnetic_order": "none"}, "notes_on_the_results": {"notes": ["The basins leave out 6% of the cell, where the density is under 0.001 electrons per bohr³."]}, "run_times": {"this_property": ["Our DFT code, r²SCAN+rVV10 single point with Bader charges (16 atoms, 96 k-points): 20 s on 16 vCPUs (Intel Xeon)."]}}